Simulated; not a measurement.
{"material": "A free film of monoclinic (P2₁/c) HfO2 with (-111) faces, 6 layers of cations thick, at its crystal's own lattice, bare, doped with 1 × (1 Al for Hf and 1 interstitial H) in the cell", "series": ["A free film of monoclinic (P2₁/c) HfO2 with (-111) faces, 6 layers of cations thick, at its crystal's own lattice, bare, doped with 1 × (a dopant's neutral group) in the cell. What changes is the dopant.", "A free film of a compound in the phase monoclinic (P2₁/c) with (-111) faces, 6 layers of cations thick, at its crystal's own lattice, bare, doped with 1 × (1 Al for the host's cation and 1 interstitial H) in the cell. What changes is the compound.", "A free film of monoclinic (P2₁/c) HfO2 with (-111) faces, 6 layers of cations thick, at its crystal's own lattice, with both faces ended alike, doped with 1 × (1 Al for Hf and 1 interstitial H) in the cell. What changes is the ending.", "A free film of HfO2, 6 layers of cations thick, with 4 in each, at its crystal's own lattice, doped with 1 × (1 Al for Hf and 1 interstitial H) in the cell. What changes is the phase and its face."], "method": "Plane-wave PAW DFT in VASP 6.6.1, with static nuclei and a 600 eV cutoff, on a neutral periodic film of Hf23AlO48H with 14 Å of vacuum and a dipole correction. It was cut from the crystal's r²SCAN+rVV10 structure (indexed on a cell of 5.087, 5.183 and 5.249 Å at 90.0°, 99.3° and 90.0°), with a face of 6.693 × 7.262 Å at 63.7°. Energies are on a 1×2 k-mesh that is shifted off Γ. Levels are on a 2×2 one with Γ, which can miss a band's edge, and so are HSE06's energies, as differences from r²SCAN+rVV10's. One-shot HSE06 is HSE06's energy and levels on r²SCAN+rVV10's orbitals, without self-consistency. There is no vibrational energy, substrate or electrode. The cell has 24 cation sites, 4 in each layer, so the dopants aren't dilute. At each depth the learned potential PET-MAD, with an electrostatic term of ours, searched their sites and surroundings, from the undoped film's r²SCAN+rVV10 structure. The dopants stay in the named layers of cations, or for an anion beside them, and anything that only balances their charge may lie about a layer further. The middle is only 2 layers under a face's, so it isn't the bulk. It is both central layers, which dopants may share, so the sign of the vacuum's step there can depend on which the search took. r²SCAN+rVV10 relaxed the lowest few, with every atom free and steps from PET-MAD, and the other functionals' values are single points on the lowest that keeps the phase, or failing that the lowest. For the solution energy the undoped film takes up 1 cation of corundum and 0.5 H2O and gives off 1 cation of monoclinic HfO2, with molecules as free ones at 0 K. By our own mark, a doped film keeps its phase if the bonds of the half of its cations that lie furthest from the dopants are, as vectors, within 0.16 Å of the undoped film's on average.", "known_errors": ["r²SCAN+rVV10's segregation energies, against 4 estimated from annealed surfaces (Y in ZrO2 and Al2O3, Ca in MgO and Mg in Al2O3): 143% off on average (our mark is 50%), and 3 are too large in size; 4 of 4 have the right sign. This missed our marks. Their trends across dopants, and the solution energies, are unchecked.", "The crystals' ionisation energies in HSE06, one-shot or self-consistent, against 9 from photoemission on oxides and GaN: 7% off on average (our mark is 10%), and 3 are too large in size; the changes between them are 71% off (mark 50%), and 24 of 27 go the right way. This missed our marks.", "A search with twice the effort, from another seed, found a lower form, by over 0.05 eV a cell, in 3 of 35 of the dopants' depths that keep their phase. The largest gain was 1.05 eV a cell, or 70% of their mean solution energy.", "In PBEsol, Quantum ESPRESSO's energies for each area differ from VASP's by 1.1% on average, in 82 of our bare films.", "On average over the 348 of our bare HfO2 films that had both, one-shot HSE06 differs from self-consistent HSE06 by 0.3% in the energy for each area, +0.05 eV (+0.6%) in the ionisation energy and +0.13 eV (+2.5%) in the gap.", "Another code, our DFT code, with its own PAW files, puts the polar, antipolar and tetragonal crystals' r²SCAN+rVV10 energies over the monoclinic's within 2.1 meV per cation of VASP's, and within 3.5%.", "A dopant's own empty level may be further off. One-shot gaps are wider than self-consistent ones by 10% in TiO2, 32% in CeO2, and within 5% of them in our other compounds that had both.", "A doped film often has several nearly tied forms, and which is lowest can change the vacuum's step by 1 eV, or as much as its whole size."], "thickness_at_the_crystal's_density_nm": 1.88, "segregation_energy_eV_per_Al": {"about": "The film's energy with the dopants there, over that with them in its middle.", "in the top layer": {"r²SCAN+rVV10": -1.322, "r²SCAN": -1.318, "PBEsol": -1.21, "LDA": -1.226, "one-shot HSE06": -1.355, "methods_agree_on_the_sign": "yes"}, "in the second layer": {"r²SCAN+rVV10": -0.264, "r²SCAN": -0.254, "PBEsol": -0.23, "LDA": -0.234, "one-shot HSE06": -0.255, "methods_agree_on_the_sign": "yes"}}, "about_the_edges": "Against the vacuum beside each face. The film's own edges are its last filled and first empty levels, wherever in the film they lie.", "the_undoped_film's_own_edges_eV": {"r²SCAN+rVV10": {"top": {"ionisation_energy": 6.85, "electron_affinity": 2.66}, "bottom": {"ionisation_energy": 6.85, "electron_affinity": 2.66}, "gap": 4.19}, "one-shot HSE06": {"top": {"ionisation_energy": 7.6, "electron_affinity": 2.2}, "bottom": {"ionisation_energy": 7.6, "electron_affinity": 2.19}, "gap": 5.4}}, "about_the_sites": "Coordinations are Hoppe's effective ones, with their weighted bond lengths, and charges are Bader's.", "with_the_dopants": {"in the top layer": {"search": "PET-MAD relaxed 573 starts, of which 0 left the phase, and r²SCAN+rVV10 relaxed 3. Of PET-MAD's starts, 1 came from the forms that like dopants or hosts take. The others ended +0.12 and +0.13 eV from this one.", "r²SCAN+rVV10_change_in_the_bonds_far_from_them_A": 0.01, "that_change_in_each_layer_from_the_top_A": [0.34, 0.14, 0.04, 0.02, 0.01, 0.01], "solution_energy_eV_per_Al": {"r²SCAN+rVV10": -0.209, "r²SCAN": -0.186, "PBEsol": -0.161, "LDA": -0.268, "one-shot HSE06": -0.128, "methods_agree_on_the_sign": "yes"}, "change_from_the_undoped_film_in_the_top's_vacuum_over_the_bottom's_eV": {"r²SCAN+rVV10": -0.3, "r²SCAN": -0.29, "PBEsol": -0.29, "LDA": -0.31}, "the_film's_own_edges_eV": {"r²SCAN+rVV10": {"top": {"ionisation_energy": 6.55, "electron_affinity": 2.37}, "bottom": {"ionisation_energy": 6.85, "electron_affinity": 2.66}, "gap": 4.19}, "one-shot HSE06": {"top": {"ionisation_energy": 7.31, "electron_affinity": 1.9}, "bottom": {"ionisation_energy": 7.6, "electron_affinity": 2.2}, "gap": 5.4}}, "r²SCAN+rVV10_sites": [{"what": "Al", "depth_under_the_top_layer_A": 0.41, "coordination": 4.9, "bond_A": 1.875, "bader_charge_e": 2.5}, {"what": "H", "depth_under_the_top_layer_A": -1.76, "distances_to_those_before_A": [4.1]}]}, "in the second layer": {"search": "PET-MAD relaxed 642 starts, of which 0 left the phase, and r²SCAN+rVV10 relaxed 2. Of PET-MAD's starts, 2 came from the forms that like dopants or hosts take. The others ended +0.07 eV from this one.", "r²SCAN+rVV10_change_in_the_bonds_far_from_them_A": 0.01, "that_change_in_each_layer_from_the_top_A": [0.12, 0.22, 0.06, 0.03, 0.01, 0.01], "solution_energy_eV_per_Al": {"r²SCAN+rVV10": 0.849, "r²SCAN": 0.878, "PBEsol": 0.819, "LDA": 0.724, "one-shot HSE06": 0.972, "methods_agree_on_the_sign": "yes"}, "change_from_the_undoped_film_in_the_top's_vacuum_over_the_bottom's_eV": {"r²SCAN+rVV10": 0.16, "r²SCAN": 0.16, "PBEsol": 0.15, "LDA": 0.16}, "the_film's_own_edges_eV": {"r²SCAN+rVV10": {"top": {"ionisation_energy": 6.89, "electron_affinity": 2.8}, "bottom": {"ionisation_energy": 6.73, "electron_affinity": 2.64}, "gap": 4.09}, "one-shot HSE06": {"top": {"ionisation_energy": 7.64, "electron_affinity": 2.34}, "bottom": {"ionisation_energy": 7.48, "electron_affinity": 2.17}, "gap": 5.3}}, "r²SCAN+rVV10_sites": [{"what": "Al", "depth_under_the_top_layer_A": 2.73, "coordination": 5.4, "bond_A": 1.931, "bader_charge_e": 2.52}, {"what": "H", "depth_under_the_top_layer_A": 3.99, "distances_to_those_before_A": [2.26]}]}, "in the middle": {"search": "PET-MAD relaxed 600 starts, of which 1 left the phase, and r²SCAN+rVV10 relaxed 5. Of PET-MAD's starts, 5 came from the forms that like dopants or hosts take. The others ended +0.00, +0.01, +0.04 and +0.06 eV from this one.", "r²SCAN+rVV10_change_in_the_bonds_far_from_them_A": 0.03, "that_change_in_each_layer_from_the_top_A": [0.01, 0.03, 0.05, 0.21, 0.09, 0.06], "solution_energy_eV_per_Al": {"r²SCAN+rVV10": 1.113, "r²SCAN": 1.132, "PBEsol": 1.049, "LDA": 0.958, "one-shot HSE06": 1.227, "methods_agree_on_the_sign": "yes"}, "change_from_the_undoped_film_in_the_top's_vacuum_over_the_bottom's_eV": {"r²SCAN+rVV10": -0.26, "r²SCAN": -0.26, "PBEsol": -0.24, "LDA": -0.25}, "the_film's_own_edges_eV": {"r²SCAN+rVV10": {"top": {"ionisation_energy": 6.58, "electron_affinity": 2.6}, "bottom": {"ionisation_energy": 6.84, "electron_affinity": 2.86}, "gap": 3.98}, "one-shot HSE06": {"top": {"ionisation_energy": 7.34, "electron_affinity": 2.14}, "bottom": {"ionisation_energy": 7.59, "electron_affinity": 2.39}, "gap": 5.2}}, "r²SCAN+rVV10_sites": [{"what": "Al", "depth_under_the_top_layer_A": 9.81, "coordination": 5.5, "bond_A": 1.938, "bader_charge_e": 2.52}, {"what": "H", "depth_under_the_top_layer_A": 8.56, "distances_to_those_before_A": [2.22]}]}}, "r²SCAN+rVV10_structure_with_the_dopants_in_the_top_layer": {"cell_A": [[6.693, 0.0, 0.0], [3.221, 6.509, 0.0], [0.0, 0.0, 32.6]], "fractional_positions": {"H": "0.5295 0.5617 0.7856", "O": "0.4821 0.8421 0.7723; 0.4666 0.4933 0.7677; 0.8666 0.9617 0.7558; 0.8534 0.4944 0.7372; 0.1038 0.1325 0.7341; 0.4669 0.2058 0.7152; 0.1042 0.6328 0.7100; 0.4409 0.7742 0.6966; 0.7821 0.2366 0.6750; 0.1477 0.3321 0.6628; 0.7201 0.8625 0.6627; 0.3942 0.5048 0.6398; 0.1205 0.8863 0.6365; 0.7997 0.5357 0.6177; 0.3643 0.0502 0.6117; 0.7241 0.1640 0.6005; 0.0898 0.5984 0.5797; 0.4544 0.7097 0.5679; 0.0151 0.2332 0.5621; 0.6947 0.8804 0.5463; 0.4184 0.2581 0.5363; 0.1011 0.9049 0.5213; 0.6612 0.4274 0.5152; 0.0198 0.5480 0.5038; 0.3988 0.9578 0.4829; 0.7571 0.0783 0.4716; 0.3168 0.6032 0.4656; 0.9983 0.2503 0.4516; 0.7222 0.6257 0.4388; 0.4044 0.2732 0.4253; 0.9640 0.7964 0.4186; 0.3211 0.9207 0.4071; 0.7009 0.3266 0.3866; 0.0636 0.4447 0.3755; 0.6197 0.9733 0.3689; 0.3047 0.6172 0.3558; 0.0260 0.9958 0.3423; 0.7125 0.6421 0.3288; 0.2670 0.1679 0.3217; 0.6257 0.2796 0.3101; 0.0153 0.6907 0.2909; 0.3674 0.8206 0.2803; 0.9217 0.3463 0.2740; 0.5980 0.9901 0.2505; 0.3305 0.3529 0.2422; 0.0305 0.0190 0.2314; 0.5643 0.5324 0.2279; 0.9432 0.6629 0.2144", "Hf": "0.2283 0.8220 0.7425; 0.7453 0.2616 0.7355; 0.7050 0.8042 0.7296; 0.5128 0.1980 0.6499; 0.0420 0.6456 0.6423; 0.4776 0.7448 0.6352; 0.9970 0.1918 0.6262; 0.8165 0.5714 0.5524; 0.3428 0.0161 0.5439; 0.7735 0.1203 0.5388; 0.2975 0.5689 0.5314; 0.1196 0.9388 0.4555; 0.6440 0.3863 0.4481; 0.0769 0.4895 0.4427; 0.6015 0.9367 0.4343; 0.4225 0.3073 0.3600; 0.9480 0.7558 0.3516; 0.3851 0.8531 0.3454; 0.9030 0.3095 0.3384; 0.2453 0.1251 0.2588; 0.7356 0.6745 0.2583; 0.6847 0.2338 0.2500; 0.1986 0.6772 0.2417", "Al": "0.1523 0.3527 0.7189"}}, "run_times": ["a crystal's r²SCAN+rVV10 relaxation in VASP, with steps from PET-MAD (12 atoms): 473 s on 16 vCPUs (AMD EPYC).", "a search of the faces with the learned potential PET-MAD, 2 runs (72 atoms): 205 to 261 s each on 16 vCPUs (AMD EPYC).", "a film's r²SCAN+rVV10 relaxation in VASP, with steps from PET-MAD, 11 runs (72 to 73 atoms): 891 to 1,920 s each on 16 vCPUs (AMD EPYC, Intel Xeon).", "a search of the dopants' sites with the learned potential PET-MAD, 12 runs (73 atoms): 215 to 445 s each on 32 vCPUs (AMD EPYC, Intel Xeon).", "a search of the dopants' sites with the learned potential PET-MAD, 4 runs (73 atoms): 29 to 104 s each on 8 vCPUs (AMD EPYC, Intel Xeon).", "a film's single points in VASP, in r²SCAN+rVV10, r²SCAN, PBEsol and the LDA, with Bader's charges by critic2, 4 runs (72 to 73 atoms): 1,076 to 1,422 s each on 16 vCPUs (AMD EPYC, Intel Xeon).", "a film's one-shot HSE06 single point in VASP, after one in r²SCAN+rVV10, 4 runs (72 to 73 atoms): 952 to 1,444 s each on 32 vCPUs (AMD EPYC, Intel Xeon).", "a crystal's single points in VASP, in r²SCAN+rVV10, r²SCAN, PBEsol and the LDA, with Bader's charges by critic2, 2 runs (10 to 12 atoms): 213 to 283 s each on 8 vCPUs (AMD EPYC).", "a crystal's one-shot HSE06 single point in VASP, after one in r²SCAN+rVV10, 3 runs (10 to 12 atoms): 135 to 283 s each on 8 vCPUs (AMD EPYC).", "a crystal's r²SCAN+rVV10 relaxation in VASP, with steps from PET-MAD (10 atoms): 385 s on 8 vCPUs (AMD EPYC).", "a crystal's single points in VASP, in r²SCAN+rVV10, r²SCAN, PBEsol and the LDA, with Bader's charges by critic2 (12 atoms): 176 s on 16 vCPUs (AMD EPYC).", "a molecule's r²SCAN+rVV10 relaxation in VASP, and its single points in the other functionals (3 atoms): 457 s on 16 vCPUs (AMD EPYC)."]}